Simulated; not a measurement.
{"formula": "La3InTe6", "space_group": "Cmc2_1", "property": "surface energy and band edges", "of": {"face": "(2 2 1)", "terminations": ["half a plane of Te, with Te at 0.43 Å and Te at 0.53 Å beneath it as cut", "half a plane of Te, with Te at 0.48 Å and 2 Te at 0.91 Å beneath it as cut"]}, "method": {"name": "r²SCAN+rVV10 on a slab", "program": "dft"}, "notes": ["The cut leaves half of one plane on each side, and a face that ends in a whole plane can have very different values.", "The cut breaks 7.5 La–Te (3.15 to 3.49 Å) and 0.8 In–Te (2.77 to 2.80 Å) bonds per nm², for the two new faces together.", "The slab's two sides differ, so its energy and stress are their means, and any pair of numbers is in the order of the terminations.", "The slab is bare and stoichiometric. A learned potential (PET-OMat) chose its cut.", "The values leave out spin–orbit coupling.", "The remaining notes are on the crystal's structure and ground state.", "Without spin–orbit coupling, a narrow gap in r²SCAN+rVV10 of a compound of Sb, Te, Hg or Tl can be too wide as well as too narrow.", "With spin–orbit coupling a gap in r²SCAN+rVV10 is usually too narrow, so it needn't be nearer the real one than the gap without."], "caution": "Some of these results are doubtful; see the notes after them.", "structure": {"cell": {"a": 12.537, "b": 15.445, "c": 7.562}, "sites": [["La", "4a", 0, 0.0958, 0], ["La", "8b", 0.1821, 0.4036, 0.1065], ["In", "4a", 0, 0.2958, 0.6412], ["Te", "4a", 0, 0.2768, 0.2763], ["Te", "4a", 0, 0.4641, 0.7958], ["Te", "8b", 0.1628, 0.0369, 0.3014], ["Te", "8b", 0.1744, 0.2316, 0.8321]], "relaxed_in": "r²SCAN+rVV10", "starting_structure": "a calculated one from the Alexandria database", "slab": {"atoms": 200, "thickness_A": 20.5, "surface_cell": {"a": 18.1, "b": 19.89, "gamma": 96.5}}}, "values": {"mean_surface_energy_J_per_m2": null, "ionisation_energy_eV": null, "electron_affinity_eV": null}, "ground_state": {"method": "r²SCAN+rVV10", "program": "dft", "energy_above_hull_meV_per_atom": 40, "magnetic_order": "none"}, "notes_on_the_results": {"notes": ["As cut, the slab has an electric field inside, from a polar cut or from charge that passes between its sides, and it wasn't relaxed. Another termination of this face needn't have one. Such a field tilts a slab's levels, and makes its energy depend on its thickness. So its figures are unreliable, and none is given as a value.", "The remaining notes are on the crystal's structure and ground state.", "The ground state's band edges weren't searched for again with spin–orbit coupling, so its gap with that may be too wide."], "on_the_method": {"known_error": "None applies, since it gives no value."}}, "run_times": {"this_property": ["The learned potential PET-OMat, first guess at the structure, which DFT may not use (20 atoms): 10 s on 4 vCPUs (AMD EPYC).", "The learned potential PET-OMat, screening and relaxations of candidate slabs, 4 runs (at most 128 atoms): from 98 s (1 face) to 10 min (13 faces) on 16 vCPUs, summing to 16 min.", "r²SCAN+rVV10 relaxation in a fixed cell, 2 runs (40 atoms, 6 k-points, cell with vacuum): 2.5 min (5 steps) and 3.1 min (6 steps) on 4 vCPUs (Intel Xeon 6975P-C).", "r²SCAN+rVV10 relaxation in a fixed cell, 6 runs (cell with vacuum): from 29 s (40 atoms, 6 k-points, 5 steps) to 3.3 min (60 atoms, 9 k-points, 5 steps) on 16 vCPUs, summing to 9.0 min.", "r²SCAN+rVV10 single point, 8 runs: from 23 s (20 atoms, 3×3×3 k-mesh) to 3.0 min (40 atoms, 9 k-points, cell with vacuum) on 4 vCPUs (Intel Xeon), summing to 13 min.", "r²SCAN+rVV10 single point, 19 runs: from 12 s (40 atoms, 4 k-points, cell with vacuum) to 9.4 min (120 atoms, 4 k-points, cell with vacuum) on 16 vCPUs, summing to 48 min.", "r²SCAN+rVV10 single point, 3 runs (cell with vacuum): from 7.7 min (120 atoms, 15 k-points) to 25 min (200 atoms, 9 k-points) on 32 vCPUs (Intel Xeon), summing to 45 min.", "r²SCAN+rVV10 single point with band energies, 5 runs: from 24 s (20 atoms, 36 k-points, bands at 1 k-point) to 5.3 min (60 atoms, 9 k-points, bands at 14 k-points, cell with vacuum) on 16 vCPUs, summing to 13 min.", "r²SCAN+rVV10 single point with band energies (20 atoms, 3×3×3 k-mesh, bands at 1 k-point): 79 s on 4 vCPUs (Intel Xeon).", "HSE06 single point with band energies (20 atoms, 16 k-points, bands at 5 k-points): 45 s on 32 vCPUs (AMD EPYC).", "HSE06 single point, 4 runs (40 atoms, cell with vacuum): from 92 s (2 k-points) to 2.8 min (6 k-points) on 16 vCPUs, summing to 8.2 min.", "Together these used 51 vCPU-hours.", "These runs were for 7 cuts of its faces together."]}}